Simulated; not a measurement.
{"formula": "Mo2Rh3Ir3", "space_group": "Pm", "property": "Bader charges", "method": {"name": "r²SCAN, with Bader's analysis of the density", "program": "our DFT code", "known_error": "In our tests on over 100 crystals, our DFT code's and VASP's mean charges of an element differed by 0.01 e in the median, and by about 0.3 e at most, in perchlorates, where our DFT code's match a calculation with all the electrons."}, "notes": ["A Bader charge is not an oxidation state: in a salt it's usually smaller, and in an alloy it also counts how the atoms share the space.", "Our own script averages the atoms' charges, and gives any maximum of the density on a bond between two like atoms of a non-metal or metalloid to those atoms.", "Electrons between the atoms, as in an electride, count as an atom's unless the density has a maximum there.", "The values leave out spin–orbit coupling."], "structure": {"cell": {"a": 5.471, "b": 4.365, "c": 5.481, "beta": 119.86}, "sites": [["Mo", "1a", 0, 0, 0], ["Mo", "1b", 0.3342, 0.5, 0.6709], ["Rh", "1a", 0.002, 0, 0.5006], ["Rh", "1a", 0.5006, 0, 0.501], ["Rh", "1b", 0.8355, 0.5, 0.1712], ["Ir", "1a", 0.5028, 0, 0.0032], ["Ir", "1b", 0.3367, 0.5, 0.1723], ["Ir", "1b", 0.8339, 0.5, 0.6694]], "relaxed_in": "r²SCAN", "starting_structure": "a calculated one from the Open Quantum Materials Database"}, "values": {"mean_charges_e": {"Mo": 1.13, "Rh": -0.24, "Ir": -0.52}, "mean_basin_volumes_Å3": {"Mo": 12.0, "Rh": 13.9, "Ir": 15.9}}, "ground_state": {"method": "r²SCAN", "program": "our DFT code", "energy_above_hull_meV_per_atom": 1, "magnetic_order": "none"}, "run_times": {"this_property": ["Our DFT code, r²SCAN single point with Bader charges (8 atoms, 900 k-points): 28 s on 16 vCPUs (Intel Xeon)."]}}